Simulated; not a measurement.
{"formula": "CaIr2Si2", "space_group": "P4/nmm", "property": "orbital make-up of the electronic states", "method": {"name": "r²SCAN, with Löwdin's projections of the states", "program": "our DFT code", "known_error": "In our tests on 61 crystals, our DFT code and VASP agreed within 0.05 eV on a centre and 1 point on a share nine times in ten, but another choice of orbitals often changes a share by 10 to 60% of itself, and typically moves a centre by 0.1 eV, or by 0.3 for an early metal's d and 0.7 for a metal's p."}, "notes": ["Our DFT code projects the states on free atoms' orbitals, made orthogonal by Löwdin's method, and our own script averages over energy, so counts and shares are approximate.", "A shell's centre is the mean energy of the middle 80% of its filled states, over all its element's atoms, and its marks are the means around their 10% and 90% points. Its count includes its share of the bonds, so a formally empty shell has one too.", "Energies are from the Fermi level, and states are counted down to −12 eV, or −17 for Si 3p. A shell may have gaps between its marks, so its centre is a mean and needn't be a level. Weight in a distant band can pull a mark far out, and the centre too.", "Densities of states are of both spins, and are converged to about 5%, except beside narrow peaks and in dips. Those at the Fermi level are averaged over about 0.1 eV, so beside a steep edge they take in its tail.", "The rest of the states lies in shells that aren't named, such as most elements' outer s, or in no orbital, as between the atoms. Most metals' empty p shells aren't projected on, so their neighbours' counts and shares take in part of that weight.", "The empty d shell of Ca is projected on for the shares, and not for the counts.", "The d shell of Ca is wide enough to take in part of the neighbours' states, so its weight at the Fermi level can be too high.", "These states are calculated without spin–orbit coupling, which would split Ir 5d."], "values": {"filled_shells": {"Ir 5d": {"electrons_per_atom": 8.2, "centre_eV": -3.49, "lower_mark_eV": -6.0, "upper_mark_eV": -1.6}, "Si 3p": {"electrons_per_atom": 2.9, "centre_eV": -4.36, "lower_mark_eV": -7.2, "upper_mark_eV": -0.9}}, "states_at_the_fermi_level_per_eV_per_atom": 0.41, "mean_states_per_eV_per_atom_in_ranges_from_the_fermi_level": {"−1.5 to 0 eV": 0.39, "−0.3 to 0 eV": 0.38, "0 to 0.3 eV": 0.49, "0 to 1.5 eV": 0.4}, "shares_at_the_fermi_level_percent": {"Ir 5d": 36, "Si 3p": 33, "Ca 3d": 16, "the rest": 15}, "states_at_the_fermi_level_per_eV_per_atom_of_its_element": {"Ca 3d": 0.33, "Ir 5d": 0.37, "Si 3p": 0.34}}, "structure": {"origin_choice": 2, "cell": {"a": 4.104, "c": 9.933}, "sites": [["Ca", "2c", 0.25, 0.25, 0.251], ["Ir", "2a", 0.75, 0.25, 0], ["Ir", "2c", 0.25, 0.25, 0.6284], ["Si", "2b", 0.75, 0.25, 0.5], ["Si", "2c", 0.25, 0.25, 0.8737]], "relaxed_in": "r²SCAN", "starting_structure": "a calculated one, made by putting other elements into a structure from the Materials Project or the Crystallography Open Database and relaxing it with the learned potential PET-OMat"}, "ground_state": {"method": "r²SCAN", "program": "our DFT code", "energy_above_hull_meV_per_atom": 53, "magnetic_order": "none"}, "notes_on_the_results": {"notes": ["Within 1.5 eV of the Fermi level the density of states, per eV and atom and averaged over about 0.1 eV, is highest (0.59) at +1.45 eV. Within 1.5 eV of the Fermi level it is lowest (0.30) at +0.85 eV.", "The remaining notes are on the crystal's structure and ground state.", "The crystal lies 53 meV per atom above another structure of this formula, one built by analogy with a form of CaRh₂Si₂, in space group I4/mmm."]}, "run_times": {"this_property": ["Our DFT code, r²SCAN single point with density of states, 2 runs (10 atoms, 324 k-points, 1,792-point k-mesh for the density of states): 11 to 12 s each on 16 vCPUs (AMD EPYC).", "Of these, the runs added for the analysis of the shells (methods run: r²SCAN) used 2.9 vCPU-minutes.", "Of these, the runs added for the analysis of the Fermi level (methods run: r²SCAN) used 3.2 vCPU-minutes.", "A calculation may also rest on runs that weren't added for it."]}}